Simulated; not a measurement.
{"film": "amorphous In–Ga–Zn oxide (In:Ga:Zn = 2:1:1)", "defect": "one added H", "method": "Plane-wave PAW DFT in VASP 6.6.1, with the potentials In_d, Ga_d_GW, Zn, O and H, at 450 eV, in a periodic amorphous cell of about 72 metal atoms, made self-consistent at the one k-point (¼, ¼, ¼). Each run begins with a rough one in PBEsol, which in a charged cell gives a BRMIX warning, as it starts from neutral atoms. Every run is a single point at a structure that r²SCAN relaxed in our DFT code, in a cell that a learned potential had quenched. A defect's structure is a minimum from a search about one site. It needn't be the lowest there, nor its charge the stable one. The cell has one defect for about 100 O, and a uniform background cancels any charge. Its O are matched to the perfect film's by the least movement, which also names any vacant site, and a distance from the defect is from the nearest of that site and its H. r²SCAN and LAK are meta-GGAs, and HSE06 is a screened hybrid. A quadrupole coupling, as NMR sees it, is C_Q = eQV_zz/h, where V_zz is the largest principal value in size of the electric field gradient at the nucleus, with the atoms at rest and no spin. η is that tensor's asymmetry, from 0 to 1, and near 1 the sign of C_Q means little. Q is 2.85783 for ²H, −25.58 for ¹⁷O, 772 for ¹¹⁵In, 107 for ⁷¹Ga and 122 for ⁶⁷Zn, in mb (Pyykkö, Mol. Phys. 116, 1328, 2018), the last good to 8%. The cores are frozen, so their polarisation is left out. The atoms described are any H, any hydroxyl's O, the nearest metal to any H on metal and, where electrons are trapped, the nearby metal or pair of metals whose spheres gain most s electrons in r²SCAN. Beside an H, those must also match the metals that hold the electrons in our DFT code. If that leaves no O or no metal, the most changed one is added, which is that within 4 Å whose 1s level the defect moves most, up or down. In, Ga and Zn count as bonded to O within 2.65, 2.35 and 2.5 Å, and to H within 2.45, 2.2 and 2.25, and H to O within 1.3.", "film's_making": "The film is modelled by 8 cubic, periodic and stoichiometric cells of 171 atoms, with no surface and no hydrogen of their own. A learned potential cooled each from a melt, at 10 K/ps from 1,900 to 700 K, at no pressure. r²SCAN relaxed the cells to zero pressure, though a cube keeps a shear stress of about 1 GPa, and aged them: it put a vacancy (neutral, and +2) or a proton at each O, or a hydride beside each metal atom, relaxed, undid that and relaxed again, and kept any form that was over 0.04 eV lower with no O–O or metal–metal bond. A wider search can still find lower ones. A sputtered or ALD film isn't made so, and its structure may differ.", "known_errors": "Against PySCF's r²SCAN with all electrons in 11 small molecules, the gradients at In, Ga and Zn were on average 10 to 12% too small with the usual potentials, and 2 to 4% with semicore ones, which free the next s and p shells. With either they were about 4% too small at O, and 3% too large at H. In four cells of amorphous InGaZnO₄, semicore potentials raised In's by 10%, Ga's by 9% and Zn's by 4%. No value here is corrected for that. In five defects' cells with the usual potentials, a cutoff of 600 eV or four k-points moved an element's in r²SCAN by under 1% on average. No larger cell was tried, and no second code has repeated a film.", "lab_check": "Against seven measured couplings of Zn, Ga and O in crystalline oxides and hydroxides, r²SCAN's median miss was 20%, which misses our bar of 15%, LAK's 20% and HSE06's 18%. r²SCAN's were 20 to 26% too small at three Ga, 43% at the one Zn, and up to 17% too large at three O. With semicore potentials, which we tried afterwards, its median miss was 18%. We found none at In or H, or in a film.", "series": "Quadrupole couplings: added H atoms in amorphous In–Ga–Zn oxide (In:Ga:Zn = 2:1:1)", "cell": {"name": "cell 3, site 146", "atoms_with_no_defect": "In36 Ga18 Zn18 O99", "side_Å": 13.0, "film's_density_g/cm³": 6.1}, "charge": "−1", "hydrogen_is": "a hydroxyl", "atoms_within_4_Å_of_the_defect_or_described_below,_by_their_numbers_in_this_cell,_xyz_in_Å": "H 171: 0.00 0.00 0.00; O 162: 0.44 0.86 0.15; O 82: -1.32 -1.45 -0.15; Ga 45: -0.87 1.91 1.12; O 116: -1.40 0.51 2.20; O 107: -2.09 1.64 -0.22; In 4: 2.51 1.02 0.06; In 14: -2.86 -0.18 0.48; Zn 62: -1.14 -1.74 -2.07; O 160: 0.87 -1.82 2.33; In 18: -0.32 -2.96 1.01; Zn 66: 1.29 -0.51 -2.96; O 146: 3.12 -0.99 0.46; O 136: 2.70 0.30 -1.91; O 76: 0.80 -2.48 -2.24; O 89: 0.63 1.38 -3.24; Zn 65: 0.65 2.91 -2.01; O 156: 0.22 3.26 1.80; In 16: -0.45 -0.83 3.63; O 131: 2.02 3.10 -0.66; Ga 46: 2.65 -1.85 1.99; O 102: 1.87 -3.43 0.47; In 13: -1.35 0.45 -3.70; O 112: 3.01 1.53 2.08", "about_this_form": ["This form is a minimum in r²SCAN, but not in HSE06. Relaxing it in HSE06 in our DFT code led to another structure, with a move of 0.7 Å and a formation energy about 0.1 eV lower. All values here, HSE06's included, are at r²SCAN's structure.", "In r²SCAN this form's highest filled level lies over the conduction edge or within 0.3 eV of it, so in a larger cell the band may take its electrons.", "Its H is bonded as at charge +1, and metals nearby trap the two further electrons. Except in Ga-rich films with no In, such forms nearly always lie over their site's form at +1 in HSE06, even with the Fermi level at the conduction edge.", "The film doesn't go back once this defect is undone, so its changes include a lasting rearrangement."], "nuclei": [{"nucleus": "²H of atom 171", "is": "a hydroxyl's H", "neighbours_(and_how_many_O_each_metal_has)": "nearest O at 0.979 and 1.97 Å; its O has Ga at 1.93 Å (5 O), In at 2.08 Å (6 O)", "C_Q_MHz": {"r²SCAN": 0.25, "LAK": 0.25, "HSE06": 0.252}, "η": {"r²SCAN": 0.1, "LAK": 0.11, "HSE06": 0.1}}, {"nucleus": "¹⁷O of atom 162", "is": "a hydroxyl's O", "neighbours_(and_how_many_O_each_metal_has)": "Ga at 1.93 Å (5 O), In at 2.08 Å (6 O); H at 0.979 Å", "from_the_defect_Å": 0.98, "in_the_perfect_film": "Ga at 1.84 Å (4 O), Zn at 1.94 Å (4 O), In at 2.03 Å (6 O)", "moved_from_there_Å": 0.5, "in_the_perfect_film_in_r²SCAN": {"C_Q_MHz": 3.73, "η": 0.49}, "C_Q_MHz": {"r²SCAN": 6.57, "LAK": -6.49, "HSE06": 6.75}, "η": {"r²SCAN": 0.92, "LAK": 0.96, "HSE06": 0.88}}, {"nucleus": "¹¹⁵In of atom 13", "is": "a metal with a share of the trapped electrons", "neighbours": "O at 2.13, 2.24, 2.27 and 2.35 Å; nearest metal Zn at 2.73 Å", "from_the_defect_Å": 3.96, "in_the_perfect_film": "O at 2.05, 2.06, 2.16, 2.17 and 2.26 Å; nearest metal Zn at 2.97 Å", "moved_from_there_Å": 0.42, "s_electrons_gained_in_r²SCAN": 0.13, "in_the_perfect_film_in_r²SCAN": {"C_Q_MHz": 186, "η": 0.81}, "C_Q_MHz": {"r²SCAN": -266, "LAK": -280, "HSE06": -291}, "η": {"r²SCAN": 0.34, "LAK": 0.33, "HSE06": 0.32}}], "other_atoms_within_4_Å": {"columns": "the atom (and its neighbours), its distance from the defect in Å, C_Q in MHz in the perfect film in r²SCAN, the same here in r²SCAN, LAK and HSE06, and η here in r²SCAN", "rows": ["O 82 (In2Zn) 1.97 5.39 4.69 4.31 4.92 0.61", "Ga 45 (5 O, was 4 O) 2.38 -10.0 -16.6 -16.9 -17.4 0.63", "O 116 (In3Ga) 2.66 -2.51 -2.72 -2.59 -2.81 0.55", "O 107 (InGaZn) 2.67 5.13 5.61 5.28 5.83 0.20", "In 4 (6 O) 2.71 -118 -93 -94 -99 0.66", "In 14 (5 O) 2.90 -149 -121 -122 -128 0.91", "Zn 62 (3 O, was 4 O) 2.94 27.0 13.7 14.4 14.6 0.91", "O 160 (In2Ga, was In2GaZn) 3.08 2.28 4.37 3.90 4.71 0.69", "In 18 (6 O) 3.14 197 227 226 241 0.73", "Zn 66 (4 O) 3.27 -24.2 25.0 25.2 25.0 0.78", "O 146 (InGaZn) 3.30 -3.48 3.03 2.85 3.18 0.82", "O 136 (InGaZn) 3.32 3.47 5.48 5.21 5.66 0.29", "O 76 (GaZn3) 3.44 3.71 4.83 4.65 4.93 0.09", "O 89 (In2Zn2, was InZn3) 3.58 2.60 4.01 3.81 4.11 0.40", "Zn 65 (4 O) 3.60 13.2 19.4 19.8 19.9 0.88", "O 156 (InGaZn2) 3.73 2.90 2.82 2.70 2.95 0.74", "In 16 (6 O) 3.75 173 126 124 134 0.97", "O 131 (In2Zn2) 3.76 2.20 1.87 1.81 1.83 0.80", "Ga 46 (5 O) 3.80 -18.6 22.6 22.8 23.4 0.59", "O 102 (InGa2Zn) 3.93 3.43 -4.28 -4.17 -4.37 0.91", "O 112 (In4) 3.97 2.43 2.30 2.21 2.38 0.73"]}, "run_times": ["r²SCAN ground state, with core levels and field gradients, in VASP, 2 runs (171 to 172 atoms): 623 to 649 s each on 16 vCPUs (AMD EPYC, Intel Xeon).", "LAK ground state, with core levels and field gradients, in VASP (172 atoms): 1,201 s on 16 vCPUs (AMD EPYC).", "HSE06 ground state, with core levels and field gradients, in VASP (172 atoms): 3,526 s on 16 vCPUs (AMD EPYC)."]}